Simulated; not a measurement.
{"formula": "Ba5V5O14", "space_group": "C2/m", "property": "lattice thermal conductivity", "of": {"temperature_K": 300}, "method": {"name": "harmonic phonons by finite displacements in r²SCAN+U", "program": "Our DFT code for the forces and phonopy 4.13 for the interpolation, with our own scripts for the force constants and sums", "known_error": "In our tests of r²SCAN, 11 of 136 crystals with a measured structure had an imaginary mode, and in 7 crystals whose lowest mode was at 20i to 73i cm⁻¹, VASP's lay within 9 cm⁻¹ of it."}, "notes": ["Wavevectors q are in the reciprocal axes of the conventional cell.", "The remaining notes are on the crystal's structure and ground state.", "In our tests on oxides, the gap in r²SCAN with a U missed measured ones by 0.5 eV on average, and was about as often too wide as too narrow.", "r²SCAN+U can choose the wrong magnetic order, or give one to a crystal that really has none.", "With a U, an order of the d orbitals can distort a crystal far more than it really does."], "caution": "Some of these results are doubtful; see the notes after them.", "structure": {"cell": {"a": 10.06, "b": 5.773, "c": 12.056, "beta": 90.17}, "sites": [["Ba", "2a", 0, 0, 0], ["Ba", "4i", 0.3331, 0, 0.5701], ["Ba", "4i", 0.3337, 0, 0.2395], ["V", "2c", 0, 0, 0.5], ["V", "4i", 0.0019, 0, 0.2873], ["V", "4i", 0.3324, 0, 0.8689], ["O", "4i", 0.1545, 0, 0.3963], ["O", "4i", 0.1696, 0, 0.816], ["O", "4i", 0.3332, 0, 0.009], ["O", "8j", 0.0761, 0.2268, 0.6016], ["O", "8j", 0.0861, 0.2554, 0.1839]], "relaxed_in": "r²SCAN+U (U = 1 eV on V)", "starting_structure": "a calculated one from the Materials Project"}, "values": {"conductivity_W_per_m_K": null}, "ground_state": {"method": "r²SCAN+U", "program": "our DFT code", "energy_above_hull_meV_per_atom": 3, "magnetic_order": "ferromagnetic", "kind_of_order_is_decided_in_this_method": false}, "notes_on_the_results": {"notes": ["No conductivity was calculated, since the Boltzmann equation needs every phonon to be real.", "There are imaginary modes at 4 of the 6 wavevectors that were calculated. The lowest calculated mode is 41i cm⁻¹ at q = (1, 0, 1/2). It has 47% of its kinetic energy on O and 46% on Ba, and moves the atoms mostly along b. O moves furthest. So the crystal would distort at 0 K, unless zero-point motion prevents it. Heat can make such a structure stable, which harmonic phonons can't show.", "Its d or f orbitals are ordered, and how its modes split depends on which of their states the search found.", "The remaining notes are on the crystal's structure and ground state.", "The crystal's structure is within 0.1 Å of space group P-3m1.", "The crystal's relaxation began in space group P-3m1 with 24 atoms in the primitive cell, and didn't keep that symmetry.", "The lowest calculated mixture of competing phases rests on the fitted energy of V, with which that metal's compounds are usually off by 0.1 eV for each of its atoms, and seldom by over 0.3. Alloys and other metal-rich compounds of V are left out in r²SCAN+U, and one of them might lower the mixture.", "The magnetic order is undecided, since the lowest states are too close to rank with confidence."]}, "run_times": {"this_property": ["Our DFT code, r²SCAN+U single point, 193 runs (spin-polarised): from 55 s (24 atoms, 192 k-points) to 37 min (48 atoms, 96 k-points) on 16 vCPUs, summing to 38 h.", "Our DFT code, PBEsol+U single point, 8 runs (24 atoms, spin-polarised): from 10 s (16 k-points, light settings) to 60 s (30 k-points) on 4 vCPUs (AMD EPYC), summing to 3.2 min.", "Our DFT code, PBEsol+U single point (24 atoms, 128 k-points, spin-polarised): 20 s on 16 vCPUs (AMD EPYC).", "Our DFT code, PBEsol+U search for the lowest filling of the orbitals, 2 runs (24 atoms, 9 k-points, spin-polarised, light settings): 7 s to 2.2 min each on 4 vCPUs (AMD EPYC).", "Our DFT code, PBEsol+U relaxation, 2 runs (24 atoms, spin-polarised): 62 s (120 k-points, 2 steps) and 1.8 min (50 k-points, 10 steps) on 16 vCPUs (AMD EPYC).", "Our DFT code, PBEsol+U single point with band energies, 2 runs (24 atoms, 120 k-points, spin-polarised): 28 s (bands at 37 k-points) and 53 s (bands at 125 k-points) on 16 vCPUs (AMD EPYC).", "Our DFT code, PBEsol+U DFPT permittivity and Born charges with their ground state (24 atoms, 120 k-points, 240-point k-mesh for the field's response in a reduced basis, spin-polarised): 9.6 min on 32 vCPUs (AMD EPYC).", "phonopy, phonon spectrum and thermal properties from given force constants (24 atoms): 7 s on 4 vCPUs (AMD EPYC).", "phonopy, phonon density of states from given force constants (24 atoms): 3 s on 4 vCPUs (AMD EPYC).", "Together these used 622 vCPU-hours."]}}